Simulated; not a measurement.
{"formula": "Al4CO4", "space_group": "Cmc2_1", "property": "vacancy", "of": {"defect": "O vacancy", "site": ["O", "4a", 0, 0.4419, 0.7008], "charge": 0}, "method": {"name": "r²SCAN supercell, relaxed in a fixed cell", "program": "dft", "known_error": "In 25 pure metals the vacancy's energy was 0.3 eV from the measured one on average and up to 1.1 eV off, and O's in twelve oxides 0.8 eV and up to 1.9; no alloy or metallic compound was checked, and of magnetic compounds only two oxides, whose O vacancies were 0.3 and 0.9 eV too high."}, "notes": ["It is in a supercell of 72 atoms that repeats every 10.3 Å.", "In the compound the chemical potential of O is at most its element's, and wherever it is lower, the vacancy costs less by as much.", "Only the neutral defect was calculated, though in a crystal with a gap a charged one may cost less.", "An element's sites are numbered in the order in which the structure lists them.", "The remaining notes are on the crystal's structure and ground state.", "The gap in r²SCAN is typically 20 to 30% too narrow, by our tests."], "structure": {"cell": {"a": 5.737, "b": 8.538, "c": 9.095}, "sites": [["Al", "4a", 0, 0.0619, 0], ["Al", "4a", 0, 0.3986, 0.0804], ["Al", "8b", 0.2288, 0.3359, 0.7904], ["C", "4a", 0, 0.1952, 0.1747], ["O", "4a", 0, 0.1952, 0.8448], ["O", "4a", 0, 0.4419, 0.7008], ["O", "8b", 0.2449, 0.0652, 0.4661]], "relaxed_in": "r²SCAN", "starting_structure": "a measured one from the Crystallography Open Database"}, "values": {"formation_energy_with_its_atom_put_in_its_element_eV": 6.71, "the_same_with_no_atom_moved_eV": 7.06, "element_as": "O₂ molecules", "change_of_net_moment_muB": 0.0}, "ground_state": {"method": "r²SCAN", "program": "dft", "energy_above_hull_meV_per_atom": 0, "magnetic_order": "none"}, "notes_on_the_results": {"notes": ["Of the sites that DFT relaxed, the cheapest is O2.", "Relaxing moves the nearest atoms: 3 Al by 0.09 to 0.22 Å inwards.", "The crystal's gap in r²SCAN is 4.34 eV, and the vacancy leaves 2.0 electrons in it, about 1.2 eV above the valence band.", "A learned potential (PET-OMat) gave DFT its first guesses, and found no other low minimum by pushing the atoms around this vacancy. Also relaxed: O1, 0.22 eV higher (its largest move is Al's 0.13 Å and its highest filled level lies about 1.3 eV above the valence band); O3, 0.38 eV higher (its largest move is Al's 0.10 Å and its highest filled level lies about 1.2 eV above the valence band)."]}, "run_times": {"this_property": ["The learned potential PET-OMat, relaxations of a supercell with a vacancy (71 atoms, 3 defect positions): 41 s on 16 vCPUs (AMD EPYC).", "r²SCAN relaxation in a fixed cell, 4 runs (9 k-points): from 46 s to 83 s (both of those: 71 atoms, 4 steps) on 16 vCPUs (AMD EPYC), summing to 4.7 min.", "r²SCAN single point, 10 runs (71 atoms): from 7 s (9 k-points) to 94 s (9 k-points, spin-polarised) on 16 vCPUs (AMD EPYC), summing to 6.8 min.", "r²SCAN single point, 2 runs (18 atoms): 7 s (36 k-points) and 10 s (108 k-points) on 4 vCPUs (AMD EPYC).", "Together these used 3.3 vCPU-hours.", "Its runs, timed or not, include those on the perfect crystal, but not any shared ones behind its element's energy."]}}